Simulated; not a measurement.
{"formula": "Hg0.257Zn0.743Se", "space_group": "F-43m", "property": "random alloy", "of": {"alloy": "Hg1-xZnxSe", "x": 0.743}, "method": {"name": "r²SCAN+rVV10 on a special quasirandom cell of 70 atoms, at 0 K and without the entropy of mixing; the gap is HSE06's without spin–orbit coupling, self-consistent on one k-point, plus what a dense mesh adds in the end members, and with degenerate band edges averaged", "program": "The DFT code, and icet 4.0 for the arrangement", "known_error": "In our tests on 14 alloys of tetrahedral semiconductors, the gap (with spin–orbit coupling, where that was calculated) was on average 0.2 eV narrower than the measured one (mostly at low temperature); outside the nitrides the bowing was on average 0.1 eV off, and usually too small; and six alloys' interaction parameters lay on average 0.03 eV from those fitted to phase diagrams, usually above."}, "notes": ["HgSe's gap counts as negative, since its bands are inverted.", "The distances are means over each shared site's 4 nearest atoms.", "The formation energy is relative to solid Hg, hcp Zn and trigonal Se."], "values": {"band_gap_eV": 1.6, "band_gap_with_spin_orbit_eV": 1.49, "gap_type": "direct", "valence_top_at": "Γ", "conduction_bottom_at": "Γ", "bowing_at_this_x_eV": 0.98, "end_members_gaps_in_this_structure_eV": {"HgSe": -0.22, "ZnSe": 2.48}, "mixing_energy_meV_per_atom": 11.0, "interaction_parameter_eV_per_shared_site": 0.115, "formation_energy_eV_per_atom": -0.663, "density_g_per_cm3": 6.21, "volume_Å3_per_atom": 23.93, "volume_above_vegards_law_percent": -0.3, "mean_nearest_neighbour_distances_Å": {"Hg–Se": 2.64, "Zn–Se": 2.45}}, "structure": {"cell": {"a": 5.764}, "sites": [[{"Hg": 0.257, "Zn": 0.743}, "4a", 0, 0, 0], ["Se", "4c", 0.25, 0.25, 0.25]], "relaxed_in": "r²SCAN+rVV10", "starting_structure": "one between the relaxed HgSe and ZnSe, both begun in the structure of HgSe, which is a measured one from the Crystallography Open Database"}, "ground_state": {"method": "r²SCAN+rVV10", "program": "dft", "energy_above_hull_meV_per_atom": 17}, "notes_on_the_results": {"notes": ["The gap with spin–orbit coupling is HSE06's, less the 0.11 eV that the coupling takes from r²SCAN+rVV10's gap in this cell.", "Among measured and predicted phases the hull is of ZnSe (F-43m) and HgSe (P3_221), and lies 6 meV per atom below the end members in this structure, from which the mixing energy is taken.", "The structure is the supercell's average, in HgSe's symmetry, and the atoms lie up to 0.31 Å from its sites. A learned potential took the relaxation's first steps, and DFT finished it.", "The HgSe on the hull lies 24 meV per atom below its usual form, which is in space group F-43m (COD 9000047)."]}, "run_times": {"this_property": ["The learned potential PET-MAD, first guess at the structure, which DFT may not use, 2 runs (2 atoms): 10 to 12 s each on 4 vCPUs.", "r²SCAN+rVV10 single point, 4 runs (2 atoms): from 5 s (6×6×6 k-mesh, spin-polarised) to 7 s (1,024 k-points, spin-polarised, light settings) on 4 vCPUs (AMD EPYC), summing to 22 s.", "r²SCAN+rVV10 relaxation, 2 runs (2 atoms): 11 s (12×12×12 k-mesh, 5 steps) and 12 s (15×15×15 k-mesh, 3 steps) on 4 vCPUs (AMD EPYC).", "r²SCAN+rVV10 single point with band energies, 3 runs (2 atoms, 9×9×9 k-mesh): from 5 s (bands at 2 k-points) to 9 s (bands at 413 k-points) on 4 vCPUs (AMD EPYC), summing to 21 s.", "r²SCAN+rVV10 single point with density of states (2 atoms, 13×13×13 k-mesh): 7 s on 4 vCPUs (AMD EPYC).", "r²SCAN+rVV10+SOC single point with density of states (2 atoms, 13×13×13 k-mesh): 27 s on 4 vCPUs (AMD EPYC).", "r²SCAN+rVV10+SOC single point with band energies (2 atoms, 13×13×13 k-mesh, bands at 7 k-points): 14 s on 4 vCPUs (AMD EPYC).", "r²SCAN+rVV10 single point, 4 runs (2 atoms): from 7 s (6×6×6 k-mesh, spin-polarised) to 13 s (280 k-points) on 4 vCPUs (Intel Xeon), summing to 36 s.", "r²SCAN+rVV10 relaxation (2 atoms, 6×6×6 k-mesh, 5 steps): 8 s on 4 vCPUs (Intel Xeon).", "r²SCAN+rVV10 relaxation (70 atoms, 2×2×2 k-mesh, 4 steps): 1.8 min on 16 vCPUs (Intel Xeon).", "r²SCAN+rVV10 single point with band energies, 4 runs (2 atoms): from 3 s (6×6×6 k-mesh, bands at 68 k-points) to 4 s (6×6×6 k-mesh, bands at 2 k-points) on 4 vCPUs, summing to 13 s.", "r²SCAN+rVV10 single point with band energies (70 atoms, 1 k-point, bands at 1 k-point): 35 s on 16 vCPUs (Intel Xeon).", "The learned potential PET-MAD, relaxations of the shaken end members, with the choice of their supercell (70 atoms): 52 s on 4 vCPUs (AMD EPYC).", "HSE06 single point with band energies, 4 runs (2 atoms, bands at 1 k-point): from 5 s to 10 s (both of those: 6×6×6 k-mesh) on 16 vCPUs (Intel Xeon), summing to 27 s.", "icet and the learned potential PET-MAD, search for a special quasirandom structure, and its relaxation to start DFT from (70 atoms): 47 s on 4 vCPUs (AMD EPYC).", "r²SCAN+rVV10+SOC single point with band energies, 2 runs (2 atoms, 35 k-points, bands at 1 k-point): 4 to 10 s each on 4 vCPUs.", "r²SCAN+rVV10+SOC single point with band energies (70 atoms, 1 k-point, bands at 1 k-point): 82 s on 16 vCPUs (Intel Xeon).", "HSE06 single point with unfolded bands (70 atoms, 1 k-point, bands at 1 k-point): 18 min on 16 vCPUs (Intel Xeon).", "Together these used 6.2 vCPU-hours.", "Of these, the runs added for a random alloy's supercell (methods run: a learned potential, r²SCAN+rVV10, HSE06, r²SCAN+rVV10+SOC) used 6.2 vCPU-hours.", "A calculation may also rest on runs that weren't added for it.", "Its runs, timed or not, include those on its pure end members."]}}